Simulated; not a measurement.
{"material": "amorphous Ba₀.₈Y₀.₂O₁.₁ on GaN", "family": "amorphous insulators on GaN and silicon carbide", "design": {"channel": "GaN", "host": "Ba", "guest": "Y", "share": 0.2, "nitrogen": 0}, "what": "one periodic stack of amorphous Ba₀.₈Y₀.₂O₁.₁ and GaN(0001), with two interfaces", "formula": "Ba40Ga120Y10H18N120O64", "method": "Quenched from the melt with the learned potential PET-MAD, and partly relaxed in r²SCAN with the channel's inner planes held. The barriers use this stack's line-up, HSE06 edges for the channel, and dielectric-dependent PBE0 edges for the vibrating glass. The channel is two mirrored halves, whose backs are capped with hydrogen and face each other across a gap.", "check_against_measurements": {"summary": "Barriers for holes were compared with 18 photoemission values from three groups, mostly of simple oxides on GaN. A change of insulator within one group's values was 0.63 eV off, against 1.03 eV for predicting no change, but among the metal oxides alone it was hardly better than predicting no change. Barriers for electrons failed the same check (1.6 eV off, no better than no change), and oxynitrides, the interface's own dipole and the other properties are unchecked.", "properties": {"barrier for holes": {"bar": "missed, with an error in a change of 0.63 eV, where 0.5 was allowed and predicting no change gives 1.03", "least_change_taken_as_resolved": "0.65 eV"}}, "failed": {"barrier for electrons": "an error in a change of 1.63 eV, against a bar of 0.50 and 1.60 for predicting no change"}}, "known_limit": "Against 12 measured cases on GaN and SiC, ten of this method's conduction edges were within about 0.8 eV, as often high as low. MgO's was about 3 eV too low, and that of an oxide of Al and Ti 1.5 eV too high. So a change in the barrier for electrons between insulators was no better than predicting none.", "caveats": ["By our own rule, a cell is partly crystallised if its cations' strongest Bragg peak is over half a perfect crystal's. Glassy ones have 0.15 to 0.4 of it, and some lie between.", "The hybrid's gaps of these glasses can miss those of real films by about 2 eV either way. Silica's is 9.9 eV against a measured 8.9 (Afanas'ev and Stesmans, 2000), and MgO's barriers on GaN are 2.3 eV for holes and 0.1 for electrons, against a measured 1.2 and 2.8 (Supardan and colleagues, 2019)."], "quench_ps": 13.8, "partly_crystallised": false, "strongest_bragg_peak_of_the_cations": 0.208, "barriers_ev": {"electrons": 0.69, "holes": 0.251}, "r2scan_gap_at_one_k_point_ev": 1.969, "largest_force_left_ev_angstrom": 0.11, "structure_from_learned_potential": {"lattice_angstrom": [[9.567, 5.524, 0.0], [-9.567, 5.524, 0.0], [0.0, 0.0, 55.066]], "sites_fractional": [["Ga", 0.0049, 0.4978, 0.5103], ["Ga", 0.1581, 0.8263, 0.5125], ["Ga", 0.0002, 0.0004, 0.5122], ["Ga", 0.1722, 0.3352, 0.5035], ["Ga", 0.3387, 0.6774, 0.5128], ["Ga", 0.3339, 0.1802, 0.5103], ["Ga", 0.5204, 0.497, 0.5083], ["Ga", 0.6678, 0.8304, 0.5113], ["Ga", 0.4967, 0.0099, 0.5112], ["Ga", 0.6687, 0.3437, 0.5038], ["Ga", 0.8157, 0.6488, 0.5064], ["Ga", 0.8288, 0.1636, 0.5118], ["N", 0.1697, 0.6669, 0.4987], ["N", 0.3231, 0.0016, 0.4998], ["N", 0.1632, 0.1642, 0.4972], ["N", 0.3448, 0.5047, 0.5007], ["N", 0.5036, 0.8422, 0.4996], ["N", 0.4982, 0.329, 0.4949], ["N", 0.6638, 0.6703, 0.4953], ["N", 0.8335, 0.9999, 0.4993], ["N", 0.668, 0.1725, 0.4982], ["N", 0.8434, 0.4997, 0.4957], ["N", 0.9899, 0.8254, 0.4999], ["N", 0.0008, 0.3291, 0.4982], ["Ga", 0.1675, 0.6675, 0.4633], ["Ga", 0.3317, 0.9997, 0.4636], ["Ga", 0.1658, 0.164, 0.4618], ["Ga", 0.3369, 0.5036, 0.4626], ["Ga", 0.501, 0.8348, 0.4636], ["Ga", 0.4984, 0.3322, 0.4604], ["Ga", 0.6665, 0.6684, 0.461], ["Ga", 0.8335, 0.9996, 0.4635], ["Ga", 0.6667, 0.1655, 0.4624], ["Ga", 0.836, 0.5009, 0.4608], ["Ga", 0.9998, 0.8332, 0.4634], ["Ga", 0.9977, 0.3323, 0.4622], ["N", 0.0, 0.5, 0.4507], ["N", 0.1667, 0.8333, 0.4507], ["N", 0.0, 0.0, 0.4507], ["N", 0.1667, 0.3333, 0.4507], ["N", 0.3333, 0.6667, 0.4507], ["N", 0.3333, 0.1667, 0.4507], ["N", 0.5, 0.5, 0.4507], ["N", 0.6667, 0.8333, 0.4507], ["N", 0.5, 0.0, 0.4507], ["N", 0.6667, 0.3333, 0.4507], ["N", 0.8333, 0.6667, 0.4507], ["N", 0.8333, 0.1667, 0.4507], ["Ga", 0.0, 0.5, 0.4152], ["Ga", 0.1667, 0.8333, 0.4152], ["Ga", 0.0, 0.0, 0.4152], ["Ga", 0.1667, 0.3333, 0.4152], ["Ga", 0.3333, 0.6667, 0.4152], ["Ga", 0.3333, 0.1667, 0.4152], ["Ga", 0.5, 0.5, 0.4152], ["Ga", 0.6667, 0.8333, 0.4152], ["Ga", 0.5, 0.0, 0.4152], ["Ga", 0.6667, 0.3333, 0.4152], ["Ga", 0.8333, 0.6667, 0.4152], ["Ga", 0.8333, 0.1667, 0.4152], ["N", 0.1667, 0.6667, 0.4036], ["N", 0.3333, 1.0, 0.4036], ["N", 0.1667, 0.1667, 0.4036], ["N", 0.3333, 0.5, 0.4036], ["N", 0.5, 0.8333, 0.4036], ["N", 0.5, 0.3333, 0.4036], ["N", 0.6667, 0.6667, 0.4036], ["N", 0.8333, 1.0, 0.4036], ["N", 0.6667, 0.1667, 0.4036], ["N", 0.8333, 0.5, 0.4036], ["N", 0.0, 0.8333, 0.4036], ["N", 1.0, 0.3333, 0.4036], ["Ga", 0.1667, 0.6667, 0.368], ["Ga", 0.3333, 1.0, 0.368], ["Ga", 0.1667, 0.1667, 0.368], ["Ga", 0.3333, 0.5, 0.368], ["Ga", 0.5, 0.8333, 0.368], ["Ga", 0.5, 0.3333, 0.368], ["Ga", 0.6667, 0.6667, 0.368], ["Ga", 0.8333, 1.0, 0.368], ["Ga", 0.6667, 0.1667, 0.368], ["Ga", 0.8333, 0.5, 0.368], ["Ga", 0.0, 0.8333, 0.368], ["Ga", 1.0, 0.3333, 0.368], ["N", 0.0, 0.5, 0.3564], ["N", 0.1667, 0.8333, 0.3564], ["N", 0.0, 0.0, 0.3564], ["N", 0.1667, 0.3333, 0.3564], ["N", 0.3333, 0.6667, 0.3564], ["N", 0.3333, 0.1667, 0.3564], ["N", 0.5, 0.5, 0.3564], ["N", 0.6667, 0.8333, 0.3564], ["N", 0.5, 0.0, 0.3564], ["N", 0.6667, 0.3333, 0.3564], ["N", 0.8333, 0.6667, 0.3564], ["N", 0.8333, 0.1667, 0.3564], ["Ga", 0.0, 0.5, 0.3209], ["Ga", 0.1667, 0.8333, 0.3209], ["Ga", 0.0, 0.0, 0.3209], ["Ga", 0.1667, 0.3333, 0.3209], ["Ga", 0.3333, 0.6667, 0.3209], ["Ga", 0.3333, 0.1667, 0.3209], ["Ga", 0.5, 0.5, 0.3209], ["Ga", 0.6667, 0.8333, 0.3209], ["Ga", 0.5, 0.0, 0.3209], ["Ga", 0.6667, 0.3333, 0.3209], ["Ga", 0.8333, 0.6667, 0.3209], ["Ga", 0.8333, 0.1667, 0.3209], ["N", 0.1667, 0.6667, 0.3092], ["N", 0.3333, 1.0, 0.3092], ["N", 0.1667, 0.1667, 0.3092], ["N", 0.3333, 0.5, 0.3092], ["N", 0.5, 0.8333, 0.3092], ["N", 0.5, 0.3333, 0.3092], ["N", 0.6667, 0.6667, 0.3092], ["N", 0.8333, 1.0, 0.3092], ["N", 0.6667, 0.1667, 0.3092], ["N", 0.8333, 0.5, 0.3092], ["N", 0.0, 0.8333, 0.3092], ["N", 1.0, 0.3333, 0.3092], ["H", 0.3333, 1.0, 0.2907], ["H", 0.1667, 0.1667, 0.2907], ["H", 0.3333, 0.5, 0.2907], ["H", 0.5, 0.8333, 0.2907], ["H", 0.6667, 0.6667, 0.2907], ["H", 0.6667, 0.1667, 0.2907], ["H", 0.8333, 0.5, 0.2907], ["H", 0.0, 0.8333, 0.2907], ["H", 1.0, 0.3333, 0.2907], ["Ga", 0.0002, 0.5013, 0.0104], ["Ga", 0.1638, 0.8269, 0.9967], ["Ga", 0.0062, 0.0037, 0.9966], ["Ga", 0.1713, 0.3541, 0.0004], ["Ga", 0.3186, 0.6455, 0.0019], ["Ga", 0.3334, 0.1771, 0.997], ["Ga", 0.5075, 0.5003, 0.0079], ["Ga", 0.6621, 0.8348, 0.9971], ["Ga", 0.4912, 0.9942, 0.9981], ["Ga", 0.6715, 0.3256, 0.9988], ["Ga", 0.8324, 0.6649, 0.9968], ["Ga", 0.8464, 0.1724, 0.9993], ["N", 0.1679, 0.6688, 0.0135], ["N", 0.3266, 0.0032, 0.0097], ["N", 0.1669, 0.1782, 0.0098], ["N", 0.3423, 0.498, 0.0152], ["N", 0.489, 0.8233, 0.0102], ["N", 0.5069, 0.3316, 0.0116], ["N", 0.6713, 0.672, 0.011], ["N", 0.8345, 0.9978, 0.0099], ["N", 0.668, 0.1579, 0.0108], ["N", 0.8308, 0.4995, 0.0119], ["N", 0.9992, 0.8315, 0.0096], ["N", 0.0033, 0.3365, 0.0145], ["Ga", 0.1699, 0.6711, 0.0487], ["Ga", 0.3321, 0.0004, 0.0457], ["Ga", 0.1665, 0.1674, 0.0459], ["Ga", 0.3328, 0.4995, 0.0495], ["Ga", 0.4998, 0.833, 0.0462], ["Ga", 0.4999, 0.3296, 0.0476], ["Ga", 0.6703, 0.671, 0.0473], ["Ga", 0.8342, 0.9994, 0.0458], ["Ga", 0.6668, 0.1645, 0.0463], ["Ga", 0.8291, 0.5002, 0.0478], ["Ga", 0.0006, 0.8337, 0.0455], ["Ga", 0.9999, 0.3303, 0.0492], ["N", 0.0, 0.5, 0.0588], ["N", 0.1667, 0.8333, 0.0588], ["N", 0.0, 0.0, 0.0588], ["N", 0.1667, 0.3333, 0.0588], ["N", 0.3333, 0.6667, 0.0588], ["N", 0.3333, 0.1667, 0.0588], ["N", 0.5, 0.5, 0.0588], ["N", 0.6667, 0.8333, 0.0588], ["N", 0.5, 0.0, 0.0588], ["N", 0.6667, 0.3333, 0.0588], ["N", 0.8333, 0.6667, 0.0588], ["N", 0.8333, 0.1667, 0.0588], ["Ga", 0.0, 0.5, 0.0943], ["Ga", 0.1667, 0.8333, 0.0943], ["Ga", 0.0, 0.0, 0.0943], ["Ga", 0.1667, 0.3333, 0.0943], ["Ga", 0.3333, 0.6667, 0.0943], ["Ga", 0.3333, 0.1667, 0.0943], ["Ga", 0.5, 0.5, 0.0943], ["Ga", 0.6667, 0.8333, 0.0943], ["Ga", 0.5, 0.0, 0.0943], ["Ga", 0.6667, 0.3333, 0.0943], ["Ga", 0.8333, 0.6667, 0.0943], ["Ga", 0.8333, 0.1667, 0.0943], ["N", 0.1667, 0.6667, 0.106], ["N", 0.3333, 1.0, 0.106], ["N", 0.1667, 0.1667, 0.106], ["N", 0.3333, 0.5, 0.106], ["N", 0.5, 0.8333, 0.106], ["N", 0.5, 0.3333, 0.106], ["N", 0.6667, 0.6667, 0.106], ["N", 0.8333, 1.0, 0.106], ["N", 0.6667, 0.1667, 0.106], ["N", 0.8333, 0.5, 0.106], ["N", 0.0, 0.8333, 0.106], ["N", 1.0, 0.3333, 0.106], ["Ga", 0.1667, 0.6667, 0.1415], ["Ga", 0.3333, 1.0, 0.1415], ["Ga", 0.1667, 0.1667, 0.1415], ["Ga", 0.3333, 0.5, 0.1415], ["Ga", 0.5, 0.8333, 0.1415], ["Ga", 0.5, 0.3333, 0.1415], ["Ga", 0.6667, 0.6667, 0.1415], ["Ga", 0.8333, 1.0, 0.1415], ["Ga", 0.6667, 0.1667, 0.1415], ["Ga", 0.8333, 0.5, 0.1415], ["Ga", 0.0, 0.8333, 0.1415], ["Ga", 1.0, 0.3333, 0.1415], ["N", 0.0, 0.5, 0.1531], ["N", 0.1667, 0.8333, 0.1531], ["N", 0.0, 0.0, 0.1531], ["N", 0.1667, 0.3333, 0.1531], ["N", 0.3333, 0.6667, 0.1531], ["N", 0.3333, 0.1667, 0.1531], ["N", 0.5, 0.5, 0.1531], ["N", 0.6667, 0.8333, 0.1531], ["N", 0.5, 0.0, 0.1531], ["N", 0.6667, 0.3333, 0.1531], ["N", 0.8333, 0.6667, 0.1531], ["N", 0.8333, 0.1667, 0.1531], ["Ga", 0.0, 0.5, 0.1887], ["Ga", 0.1667, 0.8333, 0.1887], ["Ga", 0.0, 0.0, 0.1887], ["Ga", 0.1667, 0.3333, 0.1887], ["Ga", 0.3333, 0.6667, 0.1887], ["Ga", 0.3333, 0.1667, 0.1887], ["Ga", 0.5, 0.5, 0.1887], ["Ga", 0.6667, 0.8333, 0.1887], ["Ga", 0.5, 0.0, 0.1887], ["Ga", 0.6667, 0.3333, 0.1887], ["Ga", 0.8333, 0.6667, 0.1887], ["Ga", 0.8333, 0.1667, 0.1887], ["N", 0.1667, 0.6667, 0.2003], ["N", 0.3333, 1.0, 0.2003], ["N", 0.1667, 0.1667, 0.2003], ["N", 0.3333, 0.5, 0.2003], ["N", 0.5, 0.8333, 0.2003], ["N", 0.5, 0.3333, 0.2003], ["N", 0.6667, 0.6667, 0.2003], ["N", 0.8333, 1.0, 0.2003], ["N", 0.6667, 0.1667, 0.2003], ["N", 0.8333, 0.5, 0.2003], ["N", 0.0, 0.8333, 0.2003], ["N", 1.0, 0.3333, 0.2003], ["H", 0.3333, 1.0, 0.2188], ["H", 0.1667, 0.1667, 0.2188], ["H", 0.3333, 0.5, 0.2188], ["H", 0.5, 0.8333, 0.2188], ["H", 0.6667, 0.6667, 0.2188], ["H", 0.6667, 0.1667, 0.2188], ["H", 0.8333, 0.5, 0.2188], ["H", 0.0, 0.8333, 0.2188], ["H", 1.0, 0.3333, 0.2188], ["O", 0.7675, 0.8794, 0.7931], ["O", 0.9165, 0.8171, 0.6481], ["Ba", 0.8668, 0.6974, 0.7608], ["O", 0.0374, 0.012, 0.9638], ["O", 0.97, 0.9593, 0.7448], ["Ba", 0.5575, 0.0859, 0.7782], ["O", 0.8016, 0.6285, 0.9643], ["Ba", 0.5139, 0.0528, 0.6888], ["Y", 0.2079, 0.7404, 0.7733], ["O", 0.6321, 0.4105, 0.8659], ["O", 0.2047, 0.4274, 0.7076], ["O", 0.0318, 0.0155, 0.545], ["O", 0.238, 0.9777, 0.7013], ["O", 0.6686, 0.7857, 0.5434], ["Ba", 0.8792, 0.7705, 0.5635], ["O", 0.7387, 0.4144, 0.6482], ["O", 0.4945, 0.05, 0.5432], ["O", 0.7775, 0.559, 0.7201], ["O", 0.6748, 0.5089, 0.5308], ["Y", 0.189, 0.0023, 0.7394], ["Ba", 0.9841, 0.7877, 0.6915], ["O", 0.8598, 0.8053, 0.8909], ["Ba", 0.8362, 0.041, 0.8354], ["O", 0.3152, 0.1727, 0.6397], ["O", 0.3543, 0.2306, 0.965], ["Y", 0.0326, 0.3487, 0.6804], ["Ba", 0.5717, 0.4112, 0.9425], ["O", 0.0144, 0.5757, 0.7877], ["Ba", 0.3824, 0.9076, 0.838], ["Ba", 0.076, 0.4118, 0.8121], ["O", 0.9229, 0.228, 0.9689], ["Ba", 0.6404, 0.8669, 0.8888], ["Y", 0.5633, 0.1925, 0.8887], ["O", 0.4655, 0.6266, 0.9081], ["O", 0.9852, 0.4682, 0.5427], ["Ba", 0.7738, 0.2029, 0.6284], ["O", 0.6933, 0.3216, 0.9664], ["Ba", 0.294, 0.2301, 0.6871], ["O", 0.6624, 0.337, 0.7634], ["O", 0.5192, 0.867, 0.7127], ["Y", 0.5625, 0.3919, 0.736], ["Ba", 0.7161, 0.3265, 0.8293], ["Ba", 0.4326, 0.4365, 0.8782], ["O", 0.5666, 0.1774, 0.5991], ["O", 0.5517, 0.2998, 0.6999], ["Ba", 0.2735, 0.5537, 0.6227], ["Ba", 0.6045, 0.9404, 0.5679], ["O", 0.4776, 0.1447, 0.8194], ["Ba", 0.1051, 0.0076, 0.8762], ["Ba", 0.053, 0.0906, 0.6371], ["O", 0.5217, 0.5986, 0.6078], ["O", 0.0546, 0.3465, 0.642], ["Ba", 0.3787, 0.9796, 0.6258], ["Ba", 0.1157, 0.2484, 0.942], ["Ba", 0.5374, 0.3719, 0.6218], ["Ba", 0.4, 0.727, 0.9448], ["O", 0.5789, 0.9779, 0.6472], ["Ba", 0.9655, 0.508, 0.952], ["Ba", 0.2926, 0.0035, 0.9406], ["Ba", 0.0149, 0.2073, 0.5691], ["Ba", 0.5468, 0.7791, 0.7511], ["Ba", 0.8413, 0.8369, 0.939], ["Y", 0.908, 0.2986, 0.8898], ["Ba", 0.8939, 0.3821, 0.7502], ["O", 0.7402, 0.3245, 0.911], ["O", 0.8059, 0.153, 0.5447], ["Y", 0.7711, 0.4237, 0.6869], ["O", 0.3542, 0.2675, 0.5403], ["O", 0.6431, 0.8275, 0.9641], ["O", 0.1334, 0.8039, 0.5459], ["O", 0.4976, 0.532, 0.7536], ["Y", 0.2667, 0.409, 0.7454], ["O", 0.5171, 0.7743, 0.8495], ["Ba", 0.6965, 0.1144, 0.9435], ["O", 0.9306, 0.1366, 0.9074], ["O", 0.9099, 0.5735, 0.5858], ["Y", 0.1359, 0.6261, 0.5684], ["O", 0.4695, 0.9786, 0.9655], ["O", 0.7109, 0.1587, 0.8644], ["O", 0.0238, 0.4252, 0.8578], ["O", 0.2247, 0.7428, 0.6048], ["O", 0.4965, 0.9897, 0.908], ["O", 0.8132, 0.2523, 0.6941], ["O", 0.2223, 0.5039, 0.9756], ["O", 0.7815, 0.1073, 0.7494], ["Ba", 0.8101, 0.0202, 0.7084], ["Y", 0.9099, 0.0772, 0.7734], ["Ba", 0.5418, 0.6931, 0.8101], ["Ba", 0.2445, 0.6918, 0.709], ["O", 0.155, 0.7706, 0.9651], ["O", 0.1921, 0.4632, 0.5827], ["O", 0.8365, 0.027, 0.6028], ["O", 0.4074, 0.806, 0.7953], ["O", 0.1556, 0.8093, 0.8676], ["Ba", 0.7381, 0.3469, 0.5619], ["Ba", 0.968, 0.627, 0.6298], ["Ba", 0.2268, 0.6331, 0.8808], ["O", 0.0611, 0.4849, 0.9122], ["O", 0.0113, 0.5596, 0.6821], ["O", 0.8473, 0.1984, 0.8028], ["O", 0.1211, 0.2802, 0.7747], ["O", 0.3223, 0.2404, 0.7371], ["O", 0.2742, 0.9764, 0.7739], ["Ba", 0.4309, 0.5306, 0.5632], ["O", 0.3817, 0.2196, 0.9015], ["Ba", 0.2671, 0.1595, 0.8024], ["O", 0.0927, 0.1132, 0.8358], ["Ba", 0.2992, 0.0501, 0.564], ["Ba", 0.6897, 0.8179, 0.6315], ["Ba", 0.8815, 0.6068, 0.8801], ["O", 0.1001, 0.7634, 0.7405], ["O", 0.2738, 0.6172, 0.7515], ["O", 0.3372, 0.6827, 0.5459], ["O", 0.0187, 0.1386, 0.681]]}, "structure_after_r2scan": {"lattice_angstrom": [[9.567, 5.524, 0.0], [-9.567, 5.524, 0.0], [0.0, 0.0, 55.066]], "sites_fractional": [["Ga", 0.0007, 0.4964, 0.5101], ["Ga", 0.1558, 0.8245, 0.5129], ["Ga", 0.9972, 0.9984, 0.5124], ["Ga", 0.1697, 0.3329, 0.5042], ["Ga", 0.3345, 0.6754, 0.513], ["Ga", 0.3321, 0.1788, 0.5104], ["Ga", 0.5171, 0.496, 0.5084], ["Ga", 0.6646, 0.8281, 0.5114], ["Ga", 0.4948, 0.0098, 0.5113], ["Ga", 0.6676, 0.3464, 0.5052], ["Ga", 0.8155, 0.6475, 0.5063], ["Ga", 0.826, 0.1623, 0.5121], ["N", 0.167, 0.6656, 0.4987], ["N", 0.3211, 0.0003, 0.4998], ["N", 0.161, 0.1625, 0.4973], ["N", 0.342, 0.5035, 0.5007], ["N", 0.5007, 0.8407, 0.4998], ["N", 0.4963, 0.3286, 0.495], ["N", 0.6628, 0.6685, 0.4955], ["N", 0.8307, 0.9983, 0.4993], ["N", 0.6663, 0.1737, 0.4985], ["N", 0.8413, 0.4991, 0.4952], ["N", 0.9886, 0.8246, 0.4998], ["N", 0.9988, 0.3278, 0.4984], ["Ga", 0.1671, 0.6674, 0.4634], ["Ga", 0.3311, 0.9995, 0.4638], ["Ga", 0.1656, 0.164, 0.462], ["Ga", 0.3365, 0.5033, 0.4629], ["Ga", 0.5005, 0.8348, 0.4639], ["Ga", 0.4987, 0.3322, 0.4607], ["Ga", 0.6664, 0.6683, 0.4612], ["Ga", 0.8331, 0.9995, 0.4638], ["Ga", 0.6665, 0.1664, 0.4628], ["Ga", 0.8353, 0.5004, 0.4608], ["Ga", 0.9995, 0.8329, 0.4635], ["Ga", 0.9976, 0.3321, 0.4625], ["N", 0.0, 0.5, 0.4507], ["N", 0.1667, 0.8333, 0.4507], ["N", 0.0, 0.0, 0.4507], ["N", 0.1667, 0.3333, 0.4507], ["N", 0.3333, 0.6667, 0.4507], ["N", 0.3333, 0.1667, 0.4507], ["N", 0.5, 0.5, 0.4507], ["N", 0.6667, 0.8333, 0.4507], ["N", 0.5, 0.0, 0.4507], ["N", 0.6667, 0.3333, 0.4507], ["N", 0.8333, 0.6667, 0.4507], ["N", 0.8333, 0.1667, 0.4507], ["Ga", 0.0, 0.5, 0.4152], ["Ga", 0.1667, 0.8333, 0.4152], ["Ga", 0.0, 0.0, 0.4152], ["Ga", 0.1667, 0.3333, 0.4152], ["Ga", 0.3333, 0.6667, 0.4152], ["Ga", 0.3333, 0.1667, 0.4152], ["Ga", 0.5, 0.5, 0.4152], ["Ga", 0.6667, 0.8333, 0.4152], ["Ga", 0.5, 0.0, 0.4152], ["Ga", 0.6667, 0.3333, 0.4152], ["Ga", 0.8333, 0.6667, 0.4152], ["Ga", 0.8333, 0.1667, 0.4152], ["N", 0.1667, 0.6667, 0.4036], ["N", 0.3333, 1.0, 0.4036], ["N", 0.1667, 0.1667, 0.4036], ["N", 0.3333, 0.5, 0.4036], ["N", 0.5, 0.8333, 0.4036], ["N", 0.5, 0.3333, 0.4036], ["N", 0.6667, 0.6667, 0.4036], ["N", 0.8333, 1.0, 0.4036], ["N", 0.6667, 0.1667, 0.4036], ["N", 0.8333, 0.5, 0.4036], ["N", 0.0, 0.8333, 0.4036], ["N", 1.0, 0.3333, 0.4036], ["Ga", 0.1667, 0.6667, 0.368], ["Ga", 0.3333, 1.0, 0.368], ["Ga", 0.1667, 0.1667, 0.368], ["Ga", 0.3333, 0.5, 0.368], ["Ga", 0.5, 0.8333, 0.368], ["Ga", 0.5, 0.3333, 0.368], ["Ga", 0.6667, 0.6667, 0.368], ["Ga", 0.8333, 1.0, 0.368], ["Ga", 0.6667, 0.1667, 0.368], ["Ga", 0.8333, 0.5, 0.368], ["Ga", 0.0, 0.8333, 0.368], ["Ga", 1.0, 0.3333, 0.368], ["N", 0.0, 0.5, 0.3564], ["N", 0.1667, 0.8333, 0.3564], ["N", 0.0, 0.0, 0.3564], ["N", 0.1667, 0.3333, 0.3564], ["N", 0.3333, 0.6667, 0.3564], ["N", 0.3333, 0.1667, 0.3564], ["N", 0.5, 0.5, 0.3564], ["N", 0.6667, 0.8333, 0.3564], ["N", 0.5, 0.0, 0.3564], ["N", 0.6667, 0.3333, 0.3564], ["N", 0.8333, 0.6667, 0.3564], ["N", 0.8333, 0.1667, 0.3564], ["Ga", 0.0, 0.5, 0.3209], ["Ga", 0.1667, 0.8333, 0.3209], ["Ga", 0.0, 0.0, 0.3209], ["Ga", 0.1667, 0.3333, 0.3209], ["Ga", 0.3333, 0.6667, 0.3209], ["Ga", 0.3333, 0.1667, 0.3209], ["Ga", 0.5, 0.5, 0.3209], ["Ga", 0.6667, 0.8333, 0.3209], ["Ga", 0.5, 0.0, 0.3209], ["Ga", 0.6667, 0.3333, 0.3209], ["Ga", 0.8333, 0.6667, 0.3209], ["Ga", 0.8333, 0.1667, 0.3209], ["N", 0.1667, 0.6667, 0.3092], ["N", 0.3333, 1.0, 0.3092], ["N", 0.1667, 0.1667, 0.3092], ["N", 0.3333, 0.5, 0.3092], ["N", 0.5, 0.8333, 0.3092], ["N", 0.5, 0.3333, 0.3092], ["N", 0.6667, 0.6667, 0.3092], ["N", 0.8333, 1.0, 0.3092], ["N", 0.6667, 0.1667, 0.3092], ["N", 0.8333, 0.5, 0.3092], ["N", 0.0, 0.8333, 0.3092], ["N", 1.0, 0.3333, 0.3092], ["H", 0.3333, 1.0, 0.2907], ["H", 0.1667, 0.1667, 0.2907], ["H", 0.3333, 0.5, 0.2907], ["H", 0.5, 0.8333, 0.2907], ["H", 0.6667, 0.6667, 0.2907], ["H", 0.6667, 0.1667, 0.2907], ["H", 0.8333, 0.5, 0.2907], ["H", 0.0, 0.8333, 0.2907], ["H", 1.0, 0.3333, 0.2907], ["Ga", 0.0025, 0.5017, 0.0088], ["Ga", 0.1665, 0.8298, 0.9957], ["Ga", 0.0073, 0.0055, 0.9964], ["Ga", 0.175, 0.3544, 0.0007], ["Ga", 0.3211, 0.6465, 0.0023], ["Ga", 0.3339, 0.1778, 0.9973], ["Ga", 0.5088, 0.5015, 0.0081], ["Ga", 0.6644, 0.8358, 0.997], ["Ga", 0.4939, 0.9965, 0.9978], ["Ga", 0.6721, 0.3274, 0.9981], ["Ga", 0.836, 0.6681, 0.9969], ["Ga", 0.8485, 0.1747, 0.9989], ["N", 0.1691, 0.6702, 0.013], ["N", 0.3292, 0.0044, 0.0095], ["N", 0.168, 0.1783, 0.0102], ["N", 0.344, 0.4992, 0.0155], ["N", 0.4912, 0.825, 0.0101], ["N", 0.5082, 0.3329, 0.0117], ["N", 0.6734, 0.6732, 0.0111], ["N", 0.8359, 1.0, 0.0098], ["N", 0.6702, 0.1608, 0.0104], ["N", 0.8332, 0.5003, 0.0114], ["N", 0.0027, 0.8343, 0.0096], ["N", 0.006, 0.3377, 0.0143], ["Ga", 0.1692, 0.6708, 0.0483], ["Ga", 0.3321, 0.0003, 0.0454], ["Ga", 0.1664, 0.1674, 0.0459], ["Ga", 0.3329, 0.4995, 0.0497], ["Ga", 0.4999, 0.8334, 0.0461], ["Ga", 0.5002, 0.3297, 0.0475], ["Ga", 0.6708, 0.6714, 0.0472], ["Ga", 0.8345, 0.0, 0.0456], ["Ga", 0.667, 0.1649, 0.046], ["Ga", 0.83, 0.5002, 0.0474], ["Ga", 0.0013, 0.8342, 0.0453], ["Ga", 1.0, 0.331, 0.0489], ["N", 0.0, 0.5, 0.0588], ["N", 0.1667, 0.8333, 0.0588], ["N", 0.0, 0.0, 0.0588], ["N", 0.1667, 0.3333, 0.0588], ["N", 0.3333, 0.6667, 0.0588], ["N", 0.3333, 0.1667, 0.0588], ["N", 0.5, 0.5, 0.0588], ["N", 0.6667, 0.8333, 0.0588], ["N", 0.5, 0.0, 0.0588], ["N", 0.6667, 0.3333, 0.0588], ["N", 0.8333, 0.6667, 0.0588], ["N", 0.8333, 0.1667, 0.0588], ["Ga", 0.0, 0.5, 0.0943], ["Ga", 0.1667, 0.8333, 0.0943], ["Ga", 0.0, 0.0, 0.0943], ["Ga", 0.1667, 0.3333, 0.0943], ["Ga", 0.3333, 0.6667, 0.0943], ["Ga", 0.3333, 0.1667, 0.0943], ["Ga", 0.5, 0.5, 0.0943], ["Ga", 0.6667, 0.8333, 0.0943], ["Ga", 0.5, 0.0, 0.0943], ["Ga", 0.6667, 0.3333, 0.0943], ["Ga", 0.8333, 0.6667, 0.0943], ["Ga", 0.8333, 0.1667, 0.0943], ["N", 0.1667, 0.6667, 0.106], ["N", 0.3333, 1.0, 0.106], ["N", 0.1667, 0.1667, 0.106], ["N", 0.3333, 0.5, 0.106], ["N", 0.5, 0.8333, 0.106], ["N", 0.5, 0.3333, 0.106], ["N", 0.6667, 0.6667, 0.106], ["N", 0.8333, 1.0, 0.106], ["N", 0.6667, 0.1667, 0.106], ["N", 0.8333, 0.5, 0.106], ["N", 0.0, 0.8333, 0.106], ["N", 1.0, 0.3333, 0.106], ["Ga", 0.1667, 0.6667, 0.1415], ["Ga", 0.3333, 1.0, 0.1415], ["Ga", 0.1667, 0.1667, 0.1415], ["Ga", 0.3333, 0.5, 0.1415], ["Ga", 0.5, 0.8333, 0.1415], ["Ga", 0.5, 0.3333, 0.1415], ["Ga", 0.6667, 0.6667, 0.1415], ["Ga", 0.8333, 1.0, 0.1415], ["Ga", 0.6667, 0.1667, 0.1415], ["Ga", 0.8333, 0.5, 0.1415], ["Ga", 0.0, 0.8333, 0.1415], ["Ga", 1.0, 0.3333, 0.1415], ["N", 0.0, 0.5, 0.1531], ["N", 0.1667, 0.8333, 0.1531], ["N", 0.0, 0.0, 0.1531], ["N", 0.1667, 0.3333, 0.1531], ["N", 0.3333, 0.6667, 0.1531], ["N", 0.3333, 0.1667, 0.1531], ["N", 0.5, 0.5, 0.1531], ["N", 0.6667, 0.8333, 0.1531], ["N", 0.5, 0.0, 0.1531], ["N", 0.6667, 0.3333, 0.1531], ["N", 0.8333, 0.6667, 0.1531], ["N", 0.8333, 0.1667, 0.1531], ["Ga", 0.0, 0.5, 0.1887], ["Ga", 0.1667, 0.8333, 0.1887], ["Ga", 0.0, 0.0, 0.1887], ["Ga", 0.1667, 0.3333, 0.1887], ["Ga", 0.3333, 0.6667, 0.1887], ["Ga", 0.3333, 0.1667, 0.1887], ["Ga", 0.5, 0.5, 0.1887], ["Ga", 0.6667, 0.8333, 0.1887], ["Ga", 0.5, 0.0, 0.1887], ["Ga", 0.6667, 0.3333, 0.1887], ["Ga", 0.8333, 0.6667, 0.1887], ["Ga", 0.8333, 0.1667, 0.1887], ["N", 0.1667, 0.6667, 0.2003], ["N", 0.3333, 1.0, 0.2003], ["N", 0.1667, 0.1667, 0.2003], ["N", 0.3333, 0.5, 0.2003], ["N", 0.5, 0.8333, 0.2003], ["N", 0.5, 0.3333, 0.2003], ["N", 0.6667, 0.6667, 0.2003], ["N", 0.8333, 1.0, 0.2003], ["N", 0.6667, 0.1667, 0.2003], ["N", 0.8333, 0.5, 0.2003], ["N", 0.0, 0.8333, 0.2003], ["N", 1.0, 0.3333, 0.2003], ["H", 0.3333, 1.0, 0.2188], ["H", 0.1667, 0.1667, 0.2188], ["H", 0.3333, 0.5, 0.2188], ["H", 0.5, 0.8333, 0.2188], ["H", 0.6667, 0.6667, 0.2188], ["H", 0.6667, 0.1667, 0.2188], ["H", 0.8333, 0.5, 0.2188], ["H", 0.0, 0.8333, 0.2188], ["H", 1.0, 0.3333, 0.2188], ["O", 0.7198, 0.8522, 0.7943], ["O", 0.8832, 0.7849, 0.6489], ["Ba", 0.8285, 0.6579, 0.7621], ["O", 0.0331, 0.0173, 0.9637], ["O", 0.9369, 0.9224, 0.747], ["Ba", 0.5306, 0.0549, 0.7781], ["O", 0.811, 0.6389, 0.9643], ["Ba", 0.4776, 0.0146, 0.6903], ["Y", 0.1712, 0.7049, 0.7767], ["O", 0.6323, 0.4209, 0.8623], ["O", 0.1701, 0.3908, 0.7091], ["O", 0.0234, 0.0097, 0.5452], ["O", 0.2017, 0.9376, 0.7034], ["O", 0.6585, 0.7782, 0.5434], ["Ba", 0.8689, 0.7595, 0.5633], ["O", 0.7075, 0.3842, 0.6494], ["O", 0.4915, 0.0494, 0.5432], ["O", 0.7429, 0.5248, 0.7208], ["O", 0.6746, 0.5018, 0.5306], ["Y", 0.1538, 0.9627, 0.7416], ["Ba", 0.946, 0.7511, 0.6931], ["O", 0.8414, 0.8085, 0.8883], ["Ba", 0.7901, 0.0262, 0.8351], ["O", 0.2816, 0.1413, 0.6414], ["O", 0.3508, 0.2347, 0.9656], ["Y", 0.0007, 0.3156, 0.6813], ["Ba", 0.5634, 0.4301, 0.9443], ["O", 0.9779, 0.5434, 0.7923], ["Ba", 0.3503, 0.9005, 0.8383], ["Ba", 0.0602, 0.3696, 0.8152], ["O", 0.9196, 0.2358, 0.9683], ["Ba", 0.6426, 0.8837, 0.8906], ["Y", 0.6002, 0.2357, 0.8873], ["O", 0.4694, 0.6463, 0.9091], ["O", 0.9688, 0.4675, 0.5421], ["Ba", 0.7411, 0.173, 0.6313], ["O", 0.6876, 0.3265, 0.9654], ["Ba", 0.26, 0.1909, 0.6896], ["O", 0.6381, 0.3158, 0.7667], ["O", 0.4808, 0.8355, 0.7164], ["Y", 0.5331, 0.3573, 0.7377], ["Ba", 0.7009, 0.3306, 0.8231], ["Ba", 0.4412, 0.4562, 0.8796], ["O", 0.5319, 0.154, 0.5996], ["O", 0.5202, 0.2607, 0.7018], ["Ba", 0.2411, 0.5257, 0.6232], ["Ba", 0.5912, 0.9295, 0.5683], ["O", 0.4589, 0.133, 0.8185], ["Ba", 0.0696, 0.0147, 0.8743], ["Ba", 0.0199, 0.0599, 0.6387], ["O", 0.4878, 0.5686, 0.6087], ["O", 0.0224, 0.3139, 0.6426], ["Ba", 0.3488, 0.953, 0.6269], ["Ba", 0.1218, 0.2631, 0.9416], ["Ba", 0.5027, 0.3433, 0.6241], ["Ba", 0.394, 0.7273, 0.9466], ["O", 0.5451, 0.9413, 0.6479], ["Ba", 0.959, 0.5086, 0.9494], ["Ba", 0.313, 0.0252, 0.9385], ["Ba", 0.9948, 0.1865, 0.5714], ["Ba", 0.5101, 0.7424, 0.7542], ["Ba", 0.8449, 0.841, 0.9385], ["Y", 0.943, 0.3148, 0.8885], ["Ba", 0.8761, 0.3514, 0.7565], ["O", 0.7855, 0.3633, 0.9085], ["O", 0.7991, 0.1467, 0.5449], ["Y", 0.7384, 0.3872, 0.6884], ["O", 0.3495, 0.2638, 0.5403], ["O", 0.6443, 0.8236, 0.9641], ["O", 0.1289, 0.8003, 0.546], ["O", 0.4655, 0.4973, 0.7535], ["Y", 0.235, 0.3741, 0.7463], ["O", 0.5105, 0.7953, 0.8516], ["Ba", 0.6989, 0.1275, 0.9427], ["O", 0.9553, 0.1403, 0.9042], ["O", 0.8935, 0.5635, 0.5858], ["Y", 0.1201, 0.6163, 0.5687], ["O", 0.477, 0.9844, 0.9651], ["O", 0.7486, 0.2015, 0.8627], ["O", 0.0927, 0.4442, 0.8603], ["O", 0.1989, 0.7198, 0.6057], ["O", 0.5163, 0.0278, 0.9065], ["O", 0.7769, 0.2116, 0.6915], ["O", 0.2279, 0.5049, 0.9758], ["O", 0.7534, 0.0759, 0.75], ["Ba", 0.7752, 0.9871, 0.7095], ["Y", 0.8788, 0.0437, 0.7745], ["Ba", 0.5074, 0.6742, 0.8148], ["Ba", 0.2057, 0.6551, 0.7122], ["O", 0.1644, 0.7805, 0.964], ["O", 0.1691, 0.4473, 0.5821], ["O", 0.8069, 0.0024, 0.6032], ["O", 0.3734, 0.776, 0.7976], ["O", 0.1406, 0.8148, 0.8697], ["Ba", 0.7262, 0.3351, 0.5632], ["Ba", 0.9368, 0.599, 0.6308], ["Ba", 0.2473, 0.6537, 0.8844], ["O", 0.0942, 0.4738, 0.9154], ["O", 0.9776, 0.5241, 0.6835], ["O", 0.8153, 0.1827, 0.8008], ["O", 0.0871, 0.2459, 0.7749], ["O", 0.292, 0.202, 0.7401], ["O", 0.2388, 0.9408, 0.7766], ["Ba", 0.4109, 0.5171, 0.5638], ["O", 0.4375, 0.2752, 0.9065], ["Ba", 0.2466, 0.144, 0.8002], ["O", 0.0559, 0.1122, 0.8317], ["Ba", 0.2971, 0.0476, 0.5647], ["Ba", 0.6591, 0.7893, 0.632], ["Ba", 0.882, 0.619, 0.8765], ["O", 0.0649, 0.7253, 0.7436], ["O", 0.2304, 0.5737, 0.7551], ["O", 0.3258, 0.6757, 0.5461], ["O", 0.9874, 0.1063, 0.6823]]}, "definitions": "The barrier for holes is the channel's valence edge less the insulator's, and that for electrons is the insulator's conduction edge less the channel's. By our own rule, the glass's valence edge passes over one filled level for every 20 anions, which in oxides usually puts it 0.2 to 0.7 eV under the highest, and with nitrogen can put it further. Its conduction edge passes over up to as many empty levels that are spread over fewer than ten atoms.", "run_times": ["r²SCAN and HSE06 on the channel's crystal (4 atoms): 11 s on 16 vCPUs (Intel Xeon).", "melt, quench and vibrations of the glass with PET-MAD, 6 runs (84 atoms): 1,145 to 1,856 s each on 4 vCPUs (AMD EPYC).", "r²SCAN relaxation of the glass in the DFT code, 6 runs (84 atoms): 411 to 966 s each on 16 vCPUs (Intel Xeon).", "levels of the glass in the DFT code, once with HSE06 and twice with dielectric-dependent PBE0, 6 runs (84 atoms): 288 to 1,102 s each on 16 vCPUs (Intel Xeon).", "melt and quench of the insulator on the channel with PET-MAD, 10 runs (282 atoms): 935 to 1,796 s each on 16 vCPUs (AMD EPYC, Intel Xeon).", "r²SCAN relaxation of the stack in the DFT code, 10 runs (372 atoms): 709 to 2,861 s each on 16 vCPUs (Intel Xeon)."]}